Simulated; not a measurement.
{"formula": "Ca2Pt4Zn3In", "space_group": "P-4m2", "property": "plasma frequency and Fermi velocity", "method": {"name": "r²SCAN", "program": "The DFT code and BoltzTraP2 26.3.1", "known_error": "In our tests on 28 metals, its plasma frequencies missed the measured ones by 13% in the median and were mostly too high, most of all in the magnets Fe and FeSn, at 1.7 and 2.6 times the measured."}, "notes": ["BoltzTraP2 interpolated the bands from 115 irreducible k-points. The sums over the Fermi surface are at 300 K, without spin–orbit coupling. The plasma frequency is Drude's, unscreened. All electrons are taken to have one mean free path λ, which isn't calculated. Correlations that make electrons heavier are left out."], "structure": {"cell": {"a": 4.181, "c": 10.988}, "sites": [["Ca", "2g", 0, 0.5, 0.2314], ["Pt", "1a", 0, 0, 0], ["Pt", "1b", 0.5, 0.5, 0], ["Pt", "2g", 0, 0.5, 0.6479], ["Zn", "1c", 0.5, 0.5, 0.5], ["Zn", "2g", 0, 0.5, 0.8718], ["In", "1d", 0, 0, 0.5]], "relaxed_in": "r²SCAN", "starting_structure": "a calculated one from the Alexandria database"}, "values": {"plasma_frequency_eV": 4.56, "rms_fermi_velocity_1e5_m_per_s": 6.92, "resistivity_times_mean_free_path_1e-16_ohm_m2": 17.0, "lowest_plasma_frequency_eV": 4.28, "highest_plasma_frequency_eV": 4.69, "resistivity_times_mean_free_path_along_best_axis_1e-16_ohm_m2": 15.9, "resistivity_times_mean_free_path_along_worst_axis_1e-16_ohm_m2": 19.8}, "ground_state": {"method": "r²SCAN", "program": "dft", "energy_above_hull_meV_per_atom": 52, "magnetic_order": "none"}, "notes_on_the_results": {"notes": ["The plasma frequency is 4.69 eV in the ab plane and 4.28 along c, with a root mean square of 4.56. On their own k-mesh, these sums have 0.32 states per eV and atom at the Fermi level.", "The resistivity times λ is 15.9 × 10⁻¹⁶ Ω m² in the ab plane and 19.8 along c, with a harmonic mean of 17.0."]}, "run_times": {"this_property": ["r²SCAN single point with band energies (10 atoms, 256 k-points, bands at 50 k-points): 17 s on 4 vCPUs (AMD EPYC).", "r²SCAN single point with band energies, 2 runs (10 atoms, 256 k-points): 12 s (bands at 115 k-points) and 29 s (bands at 320 k-points) on 16 vCPUs (AMD EPYC).", "BoltzTraP2, band interpolation and Boltzmann transport, 2 runs (10 atoms, 7 bands): 7 s (115 irreducible k-points) and 8 s (50 irreducible k-points) on 4 vCPUs (Intel Xeon).", "Together these used 13 vCPU-minutes."]}}